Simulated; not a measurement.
{"series": "Wet etching of SiH₃–SiH₃, with 6 further water molecules", "what_changes": "the etchant", "about": "These values are gathered from the members' own records, and the series may have further members that aren't given here. A pair of members is compared in the methods that have both. The methods disagree on it if two put it in opposite orders, each by more than any stated margin, and it's otherwise too close to tell if one is within that margin. Signs are counted likewise. A percentage is null where the mean size is within the margin. Agreement between methods doesn't show that they're right.", "quantities": [{"quantity": "the free-energy barrier at 25 °C, in kJ/mol, as the largest rise from the separate reactants, their complex or an intermediate", "methods_and_checks": ["Each cluster is a free molecule, whose name gives the bond that breaks after a dash, or as atoms 1 and 2 of its SMILES, and one step's rate isn't a film's etch rate. The functionals' values are def2-TZVPD single points by PySCF 2.15.1, in SMD water unless another continuum is named, on B3LYP-D4's structures, which a learned potential proposed, and with B3LYP-D4's vibrations. Any CCSD(T) is Psi4 1.11's DLPNO, with MP2's correction to the basis limit and ωB97M-V's solvation. The separate reactants are the cluster alone, and the etchant with its waters, each at 1 mol/L but for water, which is pure. Every method's barrier is along the path whose top is the lowest found by ωB97M-V, though it may start from a minimum beside that path, and every method's highest free energy is on that same path, which needn't be the lowest by the other methods. These calculations missed their check against measurements. ωB97M-V's barriers are 13 kJ/mol (17%) off on average for molecules in water, and order 49 of 53 clearly different pairs rightly, but its differences are about as far off as the measured ones are large. Against films' etch rates it's 27 kJ/mol (30%) off for Si, Ge and their compounds, and 44 (54%) too low for metals' oxides. It orders only 24 of 35 clear pairs of films rightly, and wrongly makes nitride faster than silica in dilute HF, and Ge slower than Si in H₂O₂.", {"for": ["OH⁻"], "about": "Water's own path also runs in such a bath, so a barrier above water's doesn't mean that this etchant slows the step."}, {"for": ["H₂O₂, as an oxidant", "HO₂⁻, as an oxidant"], "about": "In our oxidations by peroxides, ωB97M-V is on average 14 kJ/mol (about 12% of the barrier) above CCSD(T) at 100 highest saddles whose O–O is over 1.7 Å, by up to 49, but on average level with it at 292 shorter ones. So a barrier with a long O–O is probably too high, and its choice between two mechanisms with unlike O–O lengths is unreliable."}, {"for": ["H₂O₂, as an oxidant", "HO₂⁻, as an oxidant"], "about": "The products' complex is the lowest oxidised form that was found, which may lie further steps beyond the last saddle."}], "members": [{"member": "water", "note": "Associative.", "ωB97M-V": 120.1, "PBE0-D3(BJ)": 115.3, "r²SCAN-D4": 113.6, "LC-ωPBE-D3(BJ)": 130.4, "CCSD(T)": 136.1, "ωB97M-V in C-PCM": 128.2}, {"member": "OH⁻", "note": "Associative.", "ωB97M-V": 55.1, "PBE0-D3(BJ)": 54.4, "r²SCAN-D4": 56.9, "LC-ωPBE-D3(BJ)": 68.4, "CCSD(T)": 63.3, "ωB97M-V in C-PCM": 47.7}, {"member": "HF", "note": "Associative.", "ωB97M-V": 94.1, "PBE0-D3(BJ)": 102.7, "r²SCAN-D4": 96.3, "LC-ωPBE-D3(BJ)": 110.9, "CCSD(T)": 103.9, "ωB97M-V in C-PCM": 103.7}, {"member": "F⁻", "note": "Associative. Its record lists a doubt.", "ωB97M-V": 99.4, "PBE0-D3(BJ)": 106.9, "r²SCAN-D4": 106.4, "LC-ωPBE-D3(BJ)": 124.8, "CCSD(T)": 109.7, "ωB97M-V in C-PCM": 89.8}, {"member": "HF₂⁻", "note": "Direct.", "ωB97M-V": 103.9, "PBE0-D3(BJ)": 104.0, "r²SCAN-D4": 100.2, "LC-ωPBE-D3(BJ)": 112.5, "ωB97M-V in C-PCM": 106.6}, {"member": "H₂O₂, as an oxidant", "note": "Oxidation in several steps.", "ωB97M-V": 129.3, "PBE0-D3(BJ)": 111.9, "LC-ωPBE-D3(BJ)": 152.8, "ωB97M-V in C-PCM": 137.8}, {"member": "HO₂⁻, as an oxidant", "note": "Oxidation in several steps.", "ωB97M-V": 76.0, "PBE0-D3(BJ)": 63.9, "r²SCAN-D4": 43.6, "LC-ωPBE-D3(BJ)": 105.5, "ωB97M-V in C-PCM": 64.8}]}, {"quantity": "the path's highest free energy above the separate reactants at 25 °C, in kJ/mol", "methods_and_checks": ["Each cluster is a free molecule, whose name gives the bond that breaks after a dash, or as atoms 1 and 2 of its SMILES, and one step's rate isn't a film's etch rate. The functionals' values are def2-TZVPD single points by PySCF 2.15.1, in SMD water unless another continuum is named, on B3LYP-D4's structures, which a learned potential proposed, and with B3LYP-D4's vibrations. Any CCSD(T) is Psi4 1.11's DLPNO, with MP2's correction to the basis limit and ωB97M-V's solvation. The separate reactants are the cluster alone, and the etchant with its waters, each at 1 mol/L but for water, which is pure. Every method's barrier is along the path whose top is the lowest found by ωB97M-V, though it may start from a minimum beside that path, and every method's highest free energy is on that same path, which needn't be the lowest by the other methods. These calculations missed their check against measurements. ωB97M-V's barriers are 13 kJ/mol (17%) off on average for molecules in water, and order 49 of 53 clearly different pairs rightly, but its differences are about as far off as the measured ones are large. Against films' etch rates it's 27 kJ/mol (30%) off for Si, Ge and their compounds, and 44 (54%) too low for metals' oxides. It orders only 24 of 35 clear pairs of films rightly, and wrongly makes nitride faster than silica in dilute HF, and Ge slower than Si in H₂O₂.", {"for": ["OH⁻"], "about": "Water's own path also runs in such a bath, so a barrier above water's doesn't mean that this etchant slows the step."}, {"for": ["H₂O₂, as an oxidant", "HO₂⁻, as an oxidant"], "about": "In our oxidations by peroxides, ωB97M-V is on average 14 kJ/mol (about 12% of the barrier) above CCSD(T) at 100 highest saddles whose O–O is over 1.7 Å, by up to 49, but on average level with it at 292 shorter ones. So a barrier with a long O–O is probably too high, and its choice between two mechanisms with unlike O–O lengths is unreliable."}, {"for": ["H₂O₂, as an oxidant", "HO₂⁻, as an oxidant"], "about": "The products' complex is the lowest oxidised form that was found, which may lie further steps beyond the last saddle."}], "members": [{"member": "water", "ωB97M-V": 120.1, "PBE0-D3(BJ)": 115.3, "r²SCAN-D4": 113.6, "LC-ωPBE-D3(BJ)": 130.4, "CCSD(T)": 136.1, "ωB97M-V in C-PCM": 128.2}, {"member": "OH⁻", "ωB97M-V": 55.1, "PBE0-D3(BJ)": 54.4, "r²SCAN-D4": 56.9, "LC-ωPBE-D3(BJ)": 68.4, "CCSD(T)": 63.3, "ωB97M-V in C-PCM": 47.7}, {"member": "HF", "ωB97M-V": 94.1, "PBE0-D3(BJ)": 102.7, "r²SCAN-D4": 96.3, "LC-ωPBE-D3(BJ)": 110.9, "CCSD(T)": 103.9, "ωB97M-V in C-PCM": 103.7}, {"member": "F⁻", "ωB97M-V": 99.4, "PBE0-D3(BJ)": 106.9, "r²SCAN-D4": 106.4, "LC-ωPBE-D3(BJ)": 124.8, "CCSD(T)": 109.7, "ωB97M-V in C-PCM": 89.8}, {"member": "HF₂⁻", "ωB97M-V": 103.9, "PBE0-D3(BJ)": 104.0, "r²SCAN-D4": 100.2, "LC-ωPBE-D3(BJ)": 112.5, "ωB97M-V in C-PCM": 106.6}, {"member": "H₂O₂, as an oxidant", "ωB97M-V": 129.3, "PBE0-D3(BJ)": 111.9, "LC-ωPBE-D3(BJ)": 152.8, "ωB97M-V in C-PCM": 137.8}, {"member": "HO₂⁻, as an oxidant", "ωB97M-V": 76.0, "PBE0-D3(BJ)": 63.9, "r²SCAN-D4": 43.6, "LC-ωPBE-D3(BJ)": 105.5, "ωB97M-V in C-PCM": 64.8}]}, {"quantity": "the free energy of the whole reaction with the neutral reagent, between separate molecules with no explicit water at 25 °C, in kJ/mol", "methods_and_checks": ["Each cluster is a free molecule, whose name gives the bond that breaks after a dash, or as atoms 1 and 2 of its SMILES, and one step's rate isn't a film's etch rate. The functionals' values are def2-TZVPD single points by PySCF 2.15.1, in SMD water unless another continuum is named, on B3LYP-D4's structures, which a learned potential proposed, and with B3LYP-D4's vibrations. Any CCSD(T) is Psi4 1.11's DLPNO, with MP2's correction to the basis limit and ωB97M-V's solvation. The separate reactants are the cluster alone, and the etchant with its waters, each at 1 mol/L but for water, which is pure.", "Against eight measured equilibria, ωB97M-V's net reactions are 28 kJ/mol (109%) too favourable for the four in which HF replaces a borate's OH, and 6 (47%) off on average for the rest.", {"for": ["HF"], "about": "Against the NBS tables (Wagman et al., J. Phys. Chem. Ref. Data 11, Suppl. 2, 1982), ωB97M-V in SMD hydrates a lone HF 14 kJ/mol (43%) too weakly, and a water 4 kJ/mol (16%) too strongly, which by itself makes the side with HF too high."}], "members": [{"member": "water", "ωB97M-V": -83.8, "PBE0-D3(BJ)": -62.8, "r²SCAN-D4": -75.6, "LC-ωPBE-D3(BJ)": -70.0, "CCSD(T)": -78.4, "ωB97M-V in C-PCM": -87.9}, {"member": "HF", "ωB97M-V": -116.2, "PBE0-D3(BJ)": -93.1, "r²SCAN-D4": -108.8, "LC-ωPBE-D3(BJ)": -101.3, "CCSD(T)": -111.1, "ωB97M-V in C-PCM": -117.5}, {"member": "H₂O₂, as an oxidant", "ωB97M-V": -502.7, "PBE0-D3(BJ)": -475.6, "r²SCAN-D4": -489.2, "LC-ωPBE-D3(BJ)": -490.9, "CCSD(T)": -512.1, "ωB97M-V in C-PCM": -504.9}], "agreement": {"margin": 4.0, "all methods": {"on_each_member's_sign": {"agree": 3, "disagree": 0}, "on_each_pair's_order": {"agree": 3, "disagree": 0}}, "PBE0-D3(BJ) against ωB97M-V": {"on_each_member's_sign": {"agree": 3, "disagree": 0}, "on_each_pair's_order": {"agree": 3, "disagree": 0}, "mean_difference": 23.7, "mean_absolute_difference_as_percent_of_the_mean_size": 10.1, "mean_absolute_difference_in_changes_between_members_as_percent_of_their_mean_size": 1.5}, "r²SCAN-D4 against ωB97M-V": {"on_each_member's_sign": {"agree": 3, "disagree": 0}, "on_each_pair's_order": {"agree": 3, "disagree": 0}, "mean_difference": 9.7, "mean_absolute_difference_as_percent_of_the_mean_size": 4.1, "mean_absolute_difference_in_changes_between_members_as_percent_of_their_mean_size": 1.5}, "LC-ωPBE-D3(BJ) against ωB97M-V": {"on_each_member's_sign": {"agree": 3, "disagree": 0}, "on_each_pair's_order": {"agree": 3, "disagree": 0}, "mean_difference": 13.5, "mean_absolute_difference_as_percent_of_the_mean_size": 5.8, "mean_absolute_difference_in_changes_between_members_as_percent_of_their_mean_size": 0.7}, "CCSD(T) against ωB97M-V": {"on_each_member's_sign": {"agree": 3, "disagree": 0}, "on_each_pair's_order": {"agree": 3, "disagree": 0}, "mean_difference": 0.367, "mean_absolute_difference_as_percent_of_the_mean_size": 2.8, "mean_absolute_difference_in_changes_between_members_as_percent_of_their_mean_size": 3.5}, "ωB97M-V in C-PCM against ωB97M-V": {"on_each_member's_sign": {"agree": 3, "disagree": 0}, "on_each_pair's_order": {"agree": 3, "disagree": 0}, "mean_difference": -2.53, "mean_absolute_difference_as_percent_of_the_mean_size": 1.1, "mean_absolute_difference_in_changes_between_members_as_percent_of_their_mean_size": 0.7}}}]}